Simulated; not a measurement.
{"formula": "CaY4S7", "space_group": "Cm", "property": "spontaneous polarisation and its reversal", "method": {"name": "r²SCAN, by the Berry phase along a path from a relaxed non-polar structure, at 0 K", "program": "The DFT code, with our own scripts for that structure, the path, the branch and the barrier", "known_error": "In our tests on 22 ferroelectric phases, the polarisation at 0 K was typically 28% from the one measured at finite temperature and usually too high, by half or more in all five with barriers under 5 meV per atom. At worst it was 6.6 times the measured one in SrBi₂Ta₂O₉ and 3.5 times in Sn₂P₂S₆, or 1.9 and 2.3 times other published values, which we took up only after seeing those misses. No measurement tests the barrier or the field."}, "notes": ["The polarisation is the change from the reference, a non-polar structure halfway to the reversed crystal, on the one branch that the Berry phase follows over 8 points of a path from there to the crystal, which are interpolated and not relaxed. It is the charge that this route carries, and one that moves other atoms, or turns whole molecules, can give another size or the opposite sign.", "The components add as vectors along the cell's oblique axes, and so aren't projections.", "The reference was relaxed with its symmetry held, and is given with its own axes, origin and order of sites.", "The ideal field comes from the path's steepest slope of the energy against the polarisation, with the whole crystal turning over at once. Real crystals switch at far lower fields, by moving the walls between domains, if they don't break down first.", "References were sought only in the crystal's primitive cell. An antipolar order that needs a larger cell wasn't tried, and could lie far lower, even below the crystal.", "The remaining notes are on the crystal's structure and ground state.", "The gap in r²SCAN is typically 20 to 30% too narrow, by our tests."], "caution": "Some of these results are doubtful; see the notes after them.", "structure": {"cell": {"a": 12.869, "b": 3.837, "c": 11.657, "beta": 104.87}, "sites": [["Ca", "2a", 0, 0, 0], ["Y", "2a", 0.1199, 0, 0.4189], ["Y", "2a", 0.2278, 0, 0.8439], ["Y", "2a", 0.4252, 0, 0.6193], ["Y", "2a", 0.8138, 0, 0.2283], ["S", "2a", 0.0755, 0, 0.632], ["S", "2a", 0.1613, 0, 0.2073], ["S", "2a", 0.3682, 0, 0.0683], ["S", "2a", 0.4616, 0, 0.3711], ["S", "2a", 0.6067, 0, 0.9023], ["S", "2a", 0.7786, 0, 0.4724], ["S", "2a", 0.8505, 0, 0.7697]], "relaxed_in": "r²SCAN", "starting_structure": "a calculated one from the Alexandria database"}, "values": {"spontaneous_polarisation_μC_per_cm2": 31.0, "switching_barrier_upper_bound_meV_per_atom": 32.6, "polar_well_depth_upper_bound_meV_per_atom": 13.7, "ideal_switching_field_upper_bound_MV_per_cm": 29.5, "its_components_along_the_axes_μC_per_cm2": {"a": 10.6, "c": 32.0}, "quanta_between_branches_μC_per_cm2": {"a": 74.1, "c": 67.1}, "shifts_along_the_polarisation_Å": {"Ca": 0.11, "Y1": 0.15, "Y2": 0.36, "Y3": 0.54, "Y4": 0.71, "S1": 0.01, "S2": 0.02, "S3": 0.29, "S4": 0.29, "S5": -0.41, "S6": -0.16, "S7": -0.03}, "reference_band_gap_eV": 1.38, "reference_energy_above_the_crystal_meV_per_atom": 13.7, "reference_structure": {"space_group": "C2/m", "cell": {"a": 12.98, "b": 3.864, "c": 11.674, "beta": 105.57}, "sites": [["Ca", "2a", 0, 0, 0], ["Y", "4i", 0.1124, 0, 0.4178], ["Y", "4i", 0.3028, 0, 0.1769], ["S", "2d", 0, 0.5, 0.5], ["S", "4i", 0.0446, 0, 0.7831], ["S", "4i", 0.2628, 0, 0.643], ["S", "4i", 0.3379, 0, 0.9472]]}}, "ground_state": {"method": "r²SCAN", "program": "dft", "energy_above_hull_meV_per_atom": 27, "magnetic_order": "none"}, "notes_on_the_results": {"notes": ["The shifts of the crystal's sites run from the reference to the crystal, and are measured from the mean of the S atoms. The largest shift in any direction is 0.89 Å, of Y.", "The path has a hump, 46% of the way from the crystal to the reference. It may be far smaller or absent on a better path, and another route could be easier. Without the hump, the barrier would be the reference's own height.", "The path has a gap at every point that was calculated.", "The search went on to far references, which take a large shear, or a shift of over 1.2 Å for some atom or 0.56 Å as a root mean square, but any that DFT was given couldn't be relaxed, or changed too far as it relaxed.", "Of five far references that were found, DFT was given only the nearest two."]}, "run_times": {"this_property": ["r²SCAN relaxation, 8 runs (12 atoms): from 7 s (36 k-points, 2 steps) to 20 s (36 k-points, 16 steps) on 16 vCPUs (AMD EPYC), summing to 1.8 min.", "r²SCAN single point with band energies (12 atoms, 36 k-points, bands at 143 k-points): 13 s on 16 vCPUs (AMD EPYC).", "r²SCAN single point with band energies, 2 runs (12 atoms, 36 k-points): 12 s (bands at 15 k-points) and 16 s (bands at 43 k-points) on 4 vCPUs (AMD EPYC).", "r²SCAN single point with Berry-phase polarisation, 8 runs (12 atoms, 243 k-points): 13 to 31 s each on 16 vCPUs, summing to 2.8 min.", "The learned potential PET-OMat, screening of polarisation-switching paths (12 atoms, 5 paths): 25 s on 4 vCPUs (AMD EPYC).", "r²SCAN single point (12 atoms, 140 k-points): 11 s on 16 vCPUs (AMD EPYC).", "Together these used 83 vCPU-minutes."]}}